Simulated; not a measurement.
{"formula": "MgSeO4", "space_group": "Cmce", "property": "Bader charges", "method": {"name": "r²SCAN, with Bader's analysis of the density", "program": "our DFT code", "known_error": "In our tests on over 100 crystals, our DFT code's and VASP's mean charges of an element differed by 0.01 e in the median, and by about 0.3 e at most, in perchlorates, where our DFT code's match a calculation with all the electrons."}, "notes": ["A Bader charge is not an oxidation state: in a salt it's usually smaller, and in an alloy it also counts how the atoms share the space.", "Our own script averages the atoms' charges, and gives any maximum of the density on a bond between two like atoms of a non-metal or metalloid to those atoms.", "The remaining notes are on the crystal's structure and ground state.", "The gap in r²SCAN is typically 20 to 30% too narrow, by our tests."], "values": {"mean_charges_e": {"Mg": 1.8, "Se": 3.03, "O": -1.21}, "mean_basin_volumes_Å3": {"Mg": 5.0, "Se": 7.8, "O": 14.4}}, "structure": {"cell": {"a": 6.677, "b": 13.315, "c": 6.311}, "sites": [["Mg", "8f", 0, 0.1072, 0.1345], ["Se", "8f", 0, 0.1296, 0.6023], ["O", "8f", 0, 0.0517, 0.8075], ["O", "8f", 0, 0.2413, 0.7043], ["O", "16g", 0.1879, 0.1099, 0.4395]], "relaxed_in": "r²SCAN", "starting_structure": "a guess, made by putting other elements into another crystal's structure, and relaxing or resizing it with learned potentials"}, "ground_state": {"method": "r²SCAN", "program": "our DFT code", "energy_above_hull_meV_per_atom": 59, "magnetic_order": "none"}, "notes_on_the_results": {"notes": ["The remaining notes are on the crystal's structure and ground state.", "The crystal lies 59 meV per atom above another structure of this formula, one from the Materials Project in space group Cmcm."]}, "run_times": {"this_property": ["Our DFT code, r²SCAN single point with Bader charges (24 atoms, 128 k-points): 45 s on 4 vCPUs (Intel Xeon)."]}}